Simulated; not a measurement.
{"step": "Al(acac)Cl* → Al(acac)* + Cl*", "abbreviations": {"acac": "acetylacetonate, C5H7O2"}, "face": "CoAl(110)", "about": "Part of a network of reactions for the thermal atomic layer deposition of CoAl on itself. The slab was cut from the crystal at rev-vdW-DF2's lattice (a = 2.839 Å), and is 6.2 Å thick, with its lowest 50% of atoms held and Al and Co outermost. It's the face that NiAl and RhAl have lowest in rev-vdW-DF2, and its surface energy is 5% above that of CoAl's own lowest, (210), at the middle of the film's range of chemical potentials. In rev-vdW-DF2's tests of this slab with Cl, CO and an adatom, a finer k-mesh than the energies' moved an energy of adsorption by up to 0.02 eV (0.8%), a wider cell (where the site was the same) by 0.006 eV (0.3%), and more held layers by 0.04 eV (1.9%), where the percentages are of those energies' mean size. The clean slab has no moment in rev-vdW-DF2, but r²SCAN+rVV10 has a magnetic state that is 41 meV an atom lower, which isn't used.", "method": "Plane-wave PAW DFT in our DFT code. rev-vdW-DF2 made the structures and vibrations, from starts that learned potentials proposed, and r²SCAN+rVV10, optB88-vdW and RPBE are single points on those structures. optB88-vdW is close kin to rev-vdW-DF2, so their agreement shows little, and RPBE has no dispersion, so it binds large fragments too weakly. A star marks what is adsorbed. Each fragment is alone in its cell on a clean face, where a film that grows is crowded and rough. Energies are electronic, with no zero-point energy unless they say so. The slab is Al32Co32, with its lowest 32 atoms held, in a cell of 0.91 nm² by 25 Å, with a dipole correction. Its k-mesh is 2×2 shifted for structures and 3×3 shifted for energies, which are extrapolated from a Gaussian smearing of 0.2 eV. Each energy had a search for lower electronic states. rev-vdW-DF2's also tested for a magnet, and the other methods have spin only where it found one. Wavenumbers are with the slab held still, so by the reduced mass the stretch of a bond to one of its atoms is too low, by up to about half where that atom is much the lighter. Reactants and products are each at their lowest found, and apart, from runs that aren't among those timed here. Atoms count as bonded within 1.22 times the sum of their covalent radii plus 0.1 Å, and hollows of different stacking aren't told apart.", "search": "The learned potential PET-MAD began 18 scans and 40 guesses with the bonds half made, and refined the lowest, which it also tried at 24 other places. Another learned potential climbed from 32 copies of the lowest tops. DFT tried 2 of the lowest paths, and a lower one may exist. Moves between sites and conformers are taken to be faster than the step. One calculator jumped between all these structures, which is the likely cause of any warning on its trajectory's energy.", "known_errors": ["Against 15 barriers of small molecules on Ru, Rh, Ir and NiAl, derived from measurements (three are those of functionals that match molecular beams, one of them RPBE), the mean absolute error was 0.41 eV (46% of the mean size) in rev-vdW-DF2, 0.50 (55%) in r²SCAN+rVV10, 0.35 (39%) in optB88-vdW and 0.16 (18%) in RPBE. On average rev-vdW-DF2 put the 7 from the gas 0.56 eV (77%) too low, the 5 splittings on the surface 0.29 eV (31%) too low and the 3 recombinations 0.28 eV (22%) too high. In rev-vdW-DF2, 29 differences between them of over 0.2 eV (0.87 on average) were 58% off, and 86% had the right sign. So rev-vdW-DF2 missed our pass mark (0.2 eV and 25%, with differences under 50% off and 85% right in sign). RPBE met it. Trends between faces are barely tested. No measured case had a halogen, a precursor or a large ligand, or was on Mo or a silicide.", "In all 26 whole reactions that were checked against tabulated enthalpies (of metal halides, carbonyls and RuO₄), all four methods put the way from the gaseous precursor to the film too far uphill, by a mean 1.6 to 1.9 eV a molecule (47% to 57% of the mean size). Their spread doesn't show this error, and how it's shared among the steps is unknown.", "A random 162 steps were searched again on PET-MAD alone, about three times as hard and from another seed. In rev-vdW-DF2 its top was over 0.1 eV lower (about 14% of a typical barrier) in 24, and that much higher in 11. Only 10 of the lower ones were converged saddles that lead to the products, and those were at most 0.5 eV lower.", "As a test of the program alone, VASP made r²SCAN+rVV10 single points on the same structures for 1099 steps of smaller fragments without spin. Its barriers differed from our DFT code's by a mean 0.004 eV (0.6% of their mean size), and by at most 0.03."], "outcome": "The top is a saddle that was converged on DFT's forces, with a negative curvature along its mode. DFT relaxations from its two sides gave the structures before and after it. Those could stop at 0.05 eV/Å, so either may be a shelf and no true minimum.", "top_above_the_reactants_eV": {"rev-vdW-DF2": 0.45, "r²SCAN+rVV10": 0.47, "optB88-vdW": 0.42, "RPBE": -0.51, "range": "0.98 eV, 212% of their mean size (0.05 eV without RPBE)"}, "reaction_energy_eV": {"rev-vdW-DF2": 0.15, "r²SCAN+rVV10": 0.12, "optB88-vdW": 0.16, "RPBE": -0.71, "range": "0.87 eV, 305% of their mean size (0.04 eV without RPBE)", "signs": "differ, but only by RPBE's"}, "rates": {"about": "By transition-state theory, at kT/h over the highest in free energy of the top and the two sides, with no tunnelling, diffusion or count of equivalent paths. Where two fragments meet, a constant is per site, and is to be multiplied by both coverages. The adsorbate's atoms vibrate harmonically on a rigid slab, with imaginary modes and those under 50 cm⁻¹ raised to that, which understates the entropy of what is loosely bound.", "°C": [200, 300, 400], "forward": {"rev-vdW-DF2_zero_point_change_to_the_top_eV": 0.04, "rev-vdW-DF2_prefactor_over_the_top_at_300_°C_per_s": "7.3e+14", "log10_rate_constant_per_s": {"rev-vdW-DF2": [9.5, 10.5, 11.2], "r²SCAN+rVV10": [9.4, 10.4, 11.1], "optB88-vdW": [9.9, 10.9, 11.5], "RPBE": [13.0, 13.1, 13.1], "range": [3.6, 2.7, 2.0], "range_without_RPBE": [0.5, 0.5, 0.4]}}, "backward": {"rev-vdW-DF2_zero_point_change_to_the_top_eV": 0.0, "rev-vdW-DF2_prefactor_over_the_top_at_300_°C_per_s": "5.7e+12", "log10_rate_constant_per_s": {"rev-vdW-DF2": [9.6, 10.2, 10.6], "r²SCAN+rVV10": [9.1, 9.8, 10.2], "optB88-vdW": [10.0, 10.5, 10.8], "RPBE": [3.8, 5.1, 6.0], "range": [6.2, 5.4, 4.8], "range_without_RPBE": [0.9, 0.7, 0.6]}}}, "in_rev-vdW-DF2": {"apart": {"Al(acac)Cl*": "Al to 2 Al and 1 Co; C to 1 Co (×2); O to 1 Al (×2); C to 1 Al and 1 Co", "Al(acac)*": "Al to 2 Al and 2 Co", "Cl*": "Cl to 1 Al and 2 Co"}, "along_the_path": {"before": {"eV_against_the_top_on_the_structures_mesh": -0.28, "parting_Al1–Cl16_Å": 2.25, "bonded": "Al to 2 Al and 1 Co; Cl to 1 Co"}, "top": {"eV_against_the_top_on_the_structures_mesh": 0.0, "parting_Al1–Cl16_Å": 2.63, "bonded": "Al to 2 Al and 2 Co; Cl to 1 Co"}, "after": {"eV_against_the_top_on_the_structures_mesh": -0.22, "parting_Al1–Cl16_Å": 3.32, "bonded": "Al to 2 Al and 2 Co; Cl to 1 Al and 2 Co"}}, "at_the_top": {"bonds_to_the_slab_Å": {"Al1–Co(s)": [2.3, 2.61], "Al1–Al(s)": [2.86, 2.87], "Cl16–Co(s)": [2.33]}, "own_bonds_Å": {"C2–C6": 1.5, "Al1–O7": 1.83, "C6–O7": 1.29, "C6–C8": 1.4, "C8–C10": 1.4, "C10–C11": 1.5, "Al1–O15": 1.83, "C10–O15": 1.29, "Al1–Cl16": 2.63}, "bader_charge_e": 0.41, "bader_charges_e": {"Al1": 2.0, "C2": 0.02, "C6": 0.74, "O7": -1.31, "C8": -0.04, "C10": 0.74, "C11": 0.02, "O15": -1.31, "Cl16": -0.68}, "work_function_eV": {"clean": 5.0, "with_it": 3.23}, "d_band_centre_of_the_bonded_atoms_when_clean_eV": -0.72, "largest_move_of_a_slab_atom_Å": 0.16, "wavenumbers_cm-1": "60i 26 33 49 61 102 106 110 118 123 167 167 203 237 267 361 389 414 528 537 603 643 688 780 938 939 1003 1008 1016 1022 1175 1284 1342 1345 1370 1414 1416 1429 1434 1526 1539 2946 2950 3004 3006 3055 3055 3121", "structure_Å": "Al1 0.00 0.00 1.88; C2 -1.88 1.91 5.01; H3 -2.91 1.57 4.81; H4 -1.71 1.97 6.09; H5 -1.78 2.91 4.56; C6 -0.92 0.98 4.33; O7 -1.14 0.79 3.07; C8 0.14 0.38 5.02; H9 0.26 0.59 6.08; C10 1.04 -0.52 4.42; C11 2.13 -1.17 5.20; H12 2.08 -0.94 6.27; H13 3.10 -0.84 4.80; H14 2.08 -2.26 5.05; O15 0.99 -0.84 3.17; Cl16 1.61 2.07 2.11; Al(s) 1.86 -0.95 -0.09; Al(s) -1.51 1.43 -0.09; Co(s) -0.62 -0.89 -0.15; Co(s) 1.02 1.44 -0.05"}}, "notes": ["In RPBE the top lies below the reactants or the products, so the barrier is only the rise to the higher of those."], "doubts": ["Some of these results are doubtful; see the notes after them."], "notes_on_the_results": {"doubts": ["Al(acac)Cl* had the program's warning on its electronic state: unconfirmed nonmagnetic state."]}, "run_times": ["a search for a fragment's poses with the learned potential PET-MAD (80 atoms): 760 s on 16 vCPUs (AMD EPYC).", "a search for a step's saddles with the learned potential PET-MAD (80 atoms): 979 s on 16 vCPUs (AMD EPYC).", "rev-vdW-DF2 search for a saddle and its ends in our DFT code, with the learned potential PET-MAD choosing the steps (80 atoms): 379 s on 16 vCPUs (AMD EPYC).", "rev-vdW-DF2 relaxation of a slab in our DFT code (64 atoms): 17 s on 16 vCPUs (AMD EPYC).", "rev-vdW-DF2 single point on a slab in our DFT code, with a search for lower electronic states, 3 runs (64 to 80 atoms): 11 to 313 s each on 16 vCPUs (AMD EPYC).", "r²SCAN+rVV10 single point on a slab in our DFT code, with a search for lower electronic states, 2 runs (64 to 80 atoms): 66 to 96 s each on 16 vCPUs (AMD EPYC).", "optB88-vdW single point on a slab in our DFT code, with a search for lower electronic states, 2 runs (64 to 80 atoms): 23 to 28 s each on 16 vCPUs (AMD EPYC).", "RPBE single point on a slab in our DFT code, with a search for lower electronic states, 2 runs (64 to 80 atoms): 18 to 20 s each on 16 vCPUs (AMD EPYC).", "searches for saddles and their ends with a learned potential, and not DFT (80 atoms): 26 s on one shared H100.", "rev-vdW-DF2 force constants of an adsorbate by finite differences in our DFT code, 3 runs (80 atoms): 249 to 356 s each on 16 vCPUs (AMD EPYC)."]}